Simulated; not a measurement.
{"reaction": "[PdCl₃(H₂O)]⁻ + Cl⁻ ⇌ [PdCl₄]²⁻ + H₂O", "what": "Binding of Cl⁻, to give Pd(II) with 4 × chloride, at a net charge of −2", "ligand": {"name": "chloride", "as_a_neutral_molecule": "HCl", "SMILES_without_its_movable_protons,_and_with_its_donors_numbered": "[Cl-:1]"}, "about": "An equilibrium in water at 25 °C and infinite dilution, of the sort that decides what wet etches, cleans and polishes dissolve and keep in solution. A complex here has one central atom, and is given in its lowest form found, with whatever number of bound waters that has. Ions and ligands are crossed to fill series, so many of these species would really precipitate, polymerise or react further, or form too slowly to be seen, and none of that is considered.", "series": ["Binding of Cl⁻, to give M(II) with 4 × chloride, at a net charge of −2", "Binding of L, with a charge of −1, to give Pd(II) with 4 × L, at a net charge of −2", "Binding of Cl⁻, to give Pd(II) with n × chloride, at a net charge of +2 − n"], "method": {"solvent": "There are two models of the water, both inside a continuum. The fuller one gives each solute 12 explicit outer waters, beyond any that are bound to its centre. The other has no outer waters. The continuum has no hydrogen bonds, and hydrates small or highly charged ions too weakly, so without outer waters a reaction that neutralises charge is often too favourable by many powers of ten.", "structures": "The learned potential OrbMol-v2, with a cheap continuum and corrections from DFT, searched the number of bound waters, the donors, the protons' places, the shape and the conformation. The lowest forms were then relaxed in B3LYP-D4 by PySCF, in C-PCM water with SMD's radii, with def2-SVP on H to F, def2-TZVP on heavier atoms (less the main groups' f functions), and diffuse functions on N, chalcogens and halogens. They were ranked by their free energy in ωB97M-V, the main method, less 8 kJ/mol for each bound water, which is our estimate of its gain from outer waters. The lowest was given outer waters, as were any close second and any likely form with one or two more bound waters, which may last only among outer ones. The lowest of those was then taken, by that method and the potential's vibrations, or by DFT's own where those were in doubt. It's used in every method. The model with no outer waters uses the form from which that cluster was begun, which needn't be its own lowest. Except under its clusters, a species is described below as it is with no outer waters.", "outer_waters": "The learned potential searched about 250 arrangements of the outer waters on that form, and B3LYP-D4 relaxed the whole of the likeliest cluster in which the solute keeps its protons and ligands. Its vibrations are from one-sided differences of DFT's forces, less the potential's estimate of their anharmonic error. A solute X has the chemical potential of X(H₂O)₁₂, less that of (H₂O)₁₂ at a twelfth of the liquid's concentration. One minimum so stands for the liquid's many arrangements. Bound waters may come off as it relaxes, which leaves more than 12 outer ones, and those further ones are subtracted at water's own chemical potential. The solute's conformation isn't searched again among the waters, so it may keep an inner hydrogen bond that they would really open. A free ligand, or an ion with only water's ligands, usually has the mean of two or three independent searches. Any CCSD(T) value with outer waters is ωB97M-V's, plus what CCSD(T) changes in the reaction without them, in which each proton is for this counted as H₃O⁺ less H₂O. There is none if a species has another form among the waters.", "free_energies": "All methods share the terms for nuclear motion: a rigid rotor with B3LYP-D4's unscaled harmonic vibrations, from differences of its forces, with Grimme's free-rotor entropy for modes under about 100 cm⁻¹. Small imaginary wavenumbers, which waters' nearly free turns often give, count as real. The terms include the spin's multiplicity and the symmetry number, which for a complex and its clusters is that of its donors on the nearest ideal polyhedron, halved if it's chiral and its ligand isn't. A linear complex has the whole molecule's, if that is larger. Other forms, conformers and orbital degeneracy aren't counted. Solutes are at 1 mol/L, and water is the pure liquid.", "stand_ins": "So it searched again, with a closed-shell element standing in for the centre, for the forms and outer waters of [PdCl₃(H₂O)]⁻, and for the forms and outer waters of [PdCl₄]²⁻. DFT relaxed both results with the real element, and the second was taken if it was clearly lower or a new form.", "energies": "Final energies are single points by PySCF, in the def2-TZVPD basis with density fitting, in SMD's continuum of water at 25 °C, with SMD18's radii for Br and I and at least 2 Å for each metal. Elements past Kr have def2's scalar-relativistic core potentials, and there is no other relativity, no spin–orbit coupling and no counterpoise correction. The second continuum is C-PCM, with 1.2 times the van der Waals radii (1.32 Å for H, and at least 2.4 Å for metals) and no surface tensions. The values in a vacuum are on the same structures. There most ions with two or more negative charges don't bind their last electrons, which only the basis holds in. CCSD(T) is a composite estimate of its basis limit in a vacuum, with ωB97M-V's solvation energy added: Hartree–Fock in quadruple zeta, MP2's correlation extrapolated from triple and quadruple zeta (both by PySCF), and Psi4's DLPNO-CCSD(T) less its local MP2 in triple zeta, with its normal cut-offs, but for a tight one on pairs and looser ones on triples. The bases are jun-cc-pV(n+d)Z for H, B to F and Al to Cl, cc-pwCVnZ for the d block, and aug-cc-pwCVnZ less its highest diffuse shell for the heavier p block, with core potentials from Cu on. The d block's outer cores and the heavier p block's d shells are correlated, and other cores are frozen. On 14 small reactions of ours, the local approximation was 0.014 eV (0.6% of their mean size) from canonical CCSD(T) on average, and at most 0.04 eV (3%), and bound every complex a little too weakly.", "water": "With outer waters, a water molecule's chemical potential is the step from (H₂O)₁₂ to (H₂O)₁₃, by the means of about 16 searches of each. Without them, it's that of one molecule in the continuum, at 55.34 mol/L.", "properties": "Charges, spins and Wiberg's bond orders are of ωB97M-V's orbitals in SMD, in intrinsic atomic orbitals that are built on the free atoms' Hartree–Fock orbitals. The frontier levels are that calculation's too, where the lowest empty one is often a diffuse state, and the dipole is about the centre of mass.", "tests": "Of 464 species that were searched again with twice the starts, 13 came out over 14 kJ/mol lower with outer waters, which is 2.5 powers of ten in a constant, and 13 as much higher. The largest fall was 25 kJ/mol. Of 925 searches of outer waters on ions that had several, 1 ended over 25 kJ/mol above their middle one, or the lower of two. Such a stray is left out, but wouldn't be noticed in a complex with a ligand, which nearly always has only one. In 189 reactions with no outer waters, ωB97M-V/def2-QZVPPD was 2.9 kJ/mol from the main method on average (4.2% of their free energies' mean size). In 189 reactions with no outer waters, ωB97M-V by Psi4 was 0.9 kJ/mol from the main method on average (1.3% of their free energies' mean size).", "runs": "The runs below include those on rival forms, whose warnings needn't apply to the forms that are used."}, "results": [{"model": "with 12 outer waters", "equation": "[PdCl₃(H₂O)]⁻ + Cl⁻ ⇌ [PdCl₄]²⁻ + H₂O", "known_error": "Against 553 binding constants that were measured, or follow from measured constants, ωB97M-V's values with 12 outer waters were 2.5 powers of ten off on average (50% of their mean size), with a mean error of +1.8. The other methods' average misses were: PBE0-D3(BJ) 3.3, r²SCAN-D4 2.9, CCSD(T) 2.5 (on 131). Between like-charged cases that differ only in the ion or the ligand, the 2741 changes were off by 67% of their measured mean size, and 92% of the 1754 of a power of ten or more had the right sign. Within one oxidation state, the 2708 changes were off by 67% of their measured mean size, and 92% of the 1736 of a power of ten or more had the right sign. The check of ωB97M-V, whose marks were 2 powers of ten, 50% and 85%, was missed. For the 270 with a ligand that we class, like this one, as binding by one donor, the mean error was +0.3, with a standard deviation of 1.9. For the 12 with this case's charges, the mean error was −0.8, with a standard deviation of 2.0. For the 11 with this ion, the mean error was +0.3, with a standard deviation of 1.9. For the 39 with this ligand, the mean error was −1.0, with a standard deviation of 2.0.", "scatter": "Independent searches of one solute's outer waters scatter by about 6 kJ/mol, which here is a standard deviation of about 1.5 in the value.", "log₁₀ K of binding": {"ωB97M-V": -3.4, "PBE0-D3(BJ)": -2.3, "r²SCAN-D4": -2.9, "CCSD(T)": -2.9}, "agreement": "The 4 methods agree in sign, and span 1.1, or 32% of ωB97M-V's value. They share the structures and the model of the water, whose errors aren't in that spread."}, {"model": "with no outer waters", "equation": "[PdCl₃(H₂O)]⁻ + Cl⁻ ⇌ [PdCl₄]²⁻ + H₂O", "known_error": "Against 553 binding constants that were measured, or follow from measured constants, ωB97M-V's values with no outer waters were 9.3 powers of ten off on average (185% of their mean size), with a mean error of +9.3. The other methods' average misses were: PBE0-D3(BJ) 10.0, r²SCAN-D4 10.1, LC-ωPBE-D3(BJ) 10.4, CCSD(T) 9.1 (on 188). Between like-charged cases that differ only in the ion or the ligand, the 2741 changes were off by 121% of their measured mean size, and 93% of the 1754 of a power of ten or more had the right sign. Within one oxidation state, the 2708 changes were off by 120% of their measured mean size, and 93% of the 1736 of a power of ten or more had the right sign. The check of ωB97M-V, whose marks were 2 powers of ten, 50% and 85%, was missed. For the 270 with a ligand that we class, like this one, as binding by one donor, the mean error was +6.9, with a standard deviation of 5.1. For the 12 with this case's charges, the mean error was +3.5, with a standard deviation of 5.4. For the 11 with this ion, the mean error was +6.0, with a standard deviation of 3.2. For the 39 with this ligand, the mean error was +8.3, with a standard deviation of 4.2.", "log₁₀ K of binding": {"ωB97M-V": 4.8, "PBE0-D3(BJ)": 5.4, "r²SCAN-D4": 5.3, "LC-ωPBE-D3(BJ)": 4.9, "CCSD(T)": 5.4}, "agreement": "The 5 methods agree in sign, and span 0.6, or 13% of ωB97M-V's value. They share the structures and the model of the water, whose errors aren't in that spread.", "in_another_continuum": {"ωB97M-V in C-PCM": 3.9}}], "free_energy's_parts_kJ_per_mol": {"ωB97M-V energy in a vacuum": 206.5, "ωB97M-V SMD solvation": -232.6, "B3LYP-D4 nuclear motion, with spin and symmetry": -1.5, "total with no outer waters": -27.5, "ωB97M-V change to the model with outer waters": 47.0, "total with 12 outer waters": 19.5}, "species": [{"species": "[PdCl₃(H₂O)]⁻", "spin": "singlet", "spins_tried": ["singlet"], "coordination_number": 4, "shape": "square planar", "opposite_each_other": ["Cl and Cl", "Cl and H₂O"], "bonds_to_the_centre": [{"donor": "Cl", "B3LYP-D4_lengths_Å": [2.299, 2.344, 2.344], "ωB97M-V_bond_orders": [0.54, 0.43, 0.43]}, {"donor": "H₂O", "B3LYP-D4_lengths_Å": [2.124], "ωB97M-V_bond_orders": [0.22]}], "ωB97M-V_charges_e": {"Pd": 0.74, "Cl, on average": -0.63, "H₂O": 0.15}, "most_positive_proton": {"on": "O", "ωB97M-V_charge_e": 0.435, "B3LYP-D4_bond_length_Å": 0.974}, "ωB97M-V_levels_eV": {"highest filled": -9.19, "lowest empty": -0.555}, "ωB97M-V_dipole_D": 8.67, "ωB97M-V_SMD_solvation_energy_kJ_per_mol": -241.9, "CCSD_T1_diagnostic": 0.0202, "B3LYP-D4_zero_point_energy_kJ_per_mol": 73.8, "symmetry_number": 2, "searched": {"relaxations by the learned potential": 704, "constitutions ranked by DFT": 14, "forms that DFT began to relax": 6}, "its_clusters_with_outer_waters": [{"hydrogen_bonds_given_to_the_outer_waters": 2, "hydrogen_bonds_taken_from_them": 5, "ωB97M-V_charge_on_them_e": -0.07, "B3LYP-D4_bonds_to_the_centre_Å": {"Cl": [2.314, 2.35, 2.351], "H₂O": [2.077]}, "ωB97M-V_chemical_potential_less_that_with_no_outer_waters_kJ_per_mol": -11.3}]}, {"species": "Cl⁻", "spin": "singlet", "ωB97M-V_most_negative_donor's_charge_e": -1.0, "ωB97M-V_levels_eV": {"highest filled": -8.9, "lowest empty": 2.17}, "ωB97M-V_dipole_D": 0.0, "ωB97M-V_SMD_solvation_energy_kJ_per_mol": -269.7, "CCSD_T1_diagnostic": 0.0066, "B3LYP-D4_zero_point_energy_kJ_per_mol": 0.0, "symmetry_number": 1, "its_clusters_with_outer_waters": [{"hydrogen_bonds_given_to_the_outer_waters": 0, "hydrogen_bonds_taken_from_them": 4, "ωB97M-V_charge_on_them_e": -0.25, "ωB97M-V_chemical_potential_less_that_with_no_outer_waters_kJ_per_mol": -32.2}, {"hydrogen_bonds_given_to_the_outer_waters": 0, "hydrogen_bonds_taken_from_them": 4, "ωB97M-V_charge_on_them_e": -0.27, "ωB97M-V_chemical_potential_less_that_with_no_outer_waters_kJ_per_mol": -30.5}, {"hydrogen_bonds_given_to_the_outer_waters": 0, "hydrogen_bonds_taken_from_them": 4, "ωB97M-V_charge_on_them_e": -0.26, "ωB97M-V_chemical_potential_less_that_with_no_outer_waters_kJ_per_mol": -31.9}]}, {"species": "[PdCl₄]²⁻", "spin": "singlet", "spins_tried": ["singlet"], "coordination_number": 4, "shape": "square planar", "bonds_to_the_centre": [{"donor": "Cl", "B3LYP-D4_lengths_Å": [2.362, 2.363, 2.363, 2.363], "ωB97M-V_bond_orders": [0.42, 0.42, 0.42, 0.42]}], "ωB97M-V_charges_e": {"Pd": 0.66, "Cl, on average": -0.66}, "ωB97M-V_levels_eV": {"highest filled": -8.843, "lowest empty": -0.267}, "ωB97M-V_dipole_D": 0.0, "ωB97M-V_SMD_solvation_energy_kJ_per_mol": -713.4, "CCSD_T1_diagnostic": 0.0198, "B3LYP-D4_zero_point_energy_kJ_per_mol": 10.5, "B3LYP-D4_symmetric_stretch_of_the_bonds_to_the_centre_cm⁻¹": 274, "symmetry_number": 8, "searched": {"relaxations by the learned potential": 704, "constitutions ranked by DFT": 7, "forms that DFT began to relax": 3}, "B3LYP-D4_harmonic_wavenumbers_cm⁻¹": "62 135 149 150 150 245 274 291 292", "B3LYP-D4_atoms_Å": "Pd 0.000 0.000 0.000; Cl 0.273 2.130 -0.985; Cl 2.327 -0.116 0.389; Cl -2.328 0.117 -0.387; Cl -0.273 -2.132 0.982", "its_clusters_with_outer_waters": [{"hydrogen_bonds_given_to_the_outer_waters": 0, "hydrogen_bonds_taken_from_them": 5, "ωB97M-V_charge_on_them_e": -0.3, "B3LYP-D4_bonds_to_the_centre_Å": {"Cl": [2.35, 2.353, 2.356, 2.359]}, "ωB97M-V_chemical_potential_less_that_with_no_outer_waters_kJ_per_mol": -4.9}], "the_first_cluster's_B3LYP-D4_atoms_Å": "Pd 0.000 0.000 0.000; Cl 0.675 2.248 -0.132; Cl 1.879 -0.615 -1.282; Cl -1.839 0.626 1.327; Cl -0.625 -2.269 0.163; O -0.266 3.338 -3.985; H -0.807 3.488 -3.167; H -0.899 3.018 -4.645; O 0.786 -2.686 -3.525; H 1.034 -2.252 -2.685; H 0.500 -1.930 -4.092; O -5.332 -1.756 -1.112; H -5.955 -1.672 -1.849; H -4.465 -1.982 -1.532; O -1.939 0.219 -2.994; H -1.307 0.467 -2.297; H -2.304 -0.652 -2.687; O -2.830 -2.178 -2.101; H -2.508 -2.823 -2.786; H -2.197 -2.266 -1.355; O -1.709 -3.817 -3.959; H -0.798 -3.551 -3.693; H -1.814 -3.377 -4.833; O -1.700 3.714 -1.676; H -2.504 3.152 -1.809; H -1.111 3.201 -1.086; O 1.646 1.334 -3.902; H 0.981 2.059 -3.826; H 1.672 0.902 -3.026; O -0.154 -0.494 -4.957; H -0.850 -0.234 -4.304; H 0.575 0.141 -4.763; O -1.725 -2.326 -6.346; H -1.084 -1.658 -6.017; H -1.266 -2.779 -7.069; O -3.845 2.107 -2.294; H -3.234 1.421 -2.650; H -4.230 1.675 -1.493; O -4.734 0.739 -0.061; H -4.968 -0.154 -0.413; H -3.857 0.624 0.357"}], "run_times": ["a search by a learned potential (OrbMol-v2, with a cheap continuum), with single points by B3LYP-D4 in C-PCM water in PySCF, 3 runs (3 to 10 atoms): 18 to 58 s each on 8 vCPUs (AMD EPYC, Intel Xeon).", "relaxation of the likeliest forms by B3LYP-D4 in C-PCM water, in PySCF, 5 runs (3 to 7 atoms): 17 to 94 s each on 4 vCPUs (AMD EPYC).", "a search by a learned potential (OrbMol-v2, with a cheap continuum), with single points and forces by B3LYP-D4 in C-PCM water in PySCF, 2 runs (8 to 10 atoms): 78 to 89 s each on 8 vCPUs (AMD EPYC, Intel Xeon).", "a search by a learned potential (OrbMol-v2, with a cheap continuum and a closed-shell stand-in for the centre), with single points by B3LYP-D4 in C-PCM water in PySCF, 2 runs (5 to 10 atoms): 45 to 76 s each on 8 vCPUs (AMD EPYC, Intel Xeon).", "a search by a learned potential (OrbMol-v2, with a cheap continuum and a closed-shell stand-in for the centre), with single points and forces by B3LYP-D4 in C-PCM water in PySCF, 2 runs (5 to 10 atoms): 66 to 103 s each on 8 vCPUs (AMD EPYC).", "relaxation of the likeliest forms by B3LYP-D4 in C-PCM water, in PySCF (10 atoms): 78 s on 8 vCPUs (AMD EPYC).", "vibrations by B3LYP-D4 in C-PCM water, in PySCF, 3 runs (3 to 7 atoms): 5 to 139 s each on 4 vCPUs (AMD EPYC).", "def2-TZVPD single points in PySCF, in four functionals in SMD water, and in ωB97M-V also in C-PCM and a vacuum, 4 runs (1 to 7 atoms): 9 to 182 s each on 4 vCPUs (AMD EPYC, Intel Xeon).", "a search of outer waters by a learned potential (OrbMol-v2, with a cheap continuum), 5 runs (37 to 43 atoms): 419 to 626 s each on 32 vCPUs (AMD EPYC).", "relaxation with outer waters by B3LYP-D4 in C-PCM water, in PySCF, 7 runs (37 to 43 atoms): 310 to 1,421 s each on 16 vCPUs (AMD EPYC, Intel Xeon).", "a search of outer waters by a learned potential (OrbMol-v2, with a cheap continuum), with a closed-shell stand-in for the centre, 2 runs (41 to 43 atoms): 375 to 848 s each on 32 vCPUs (AMD EPYC, Intel Xeon).", "vibrations with outer waters by B3LYP-D4 in C-PCM water, in PySCF, 6 runs (37 to 43 atoms): 642 to 1,929 s each on 32 vCPUs (AMD EPYC).", "def2-TZVPD single points in PySCF, in three functionals in SMD water, 2 runs (41 to 43 atoms): 850 to 904 s each on 16 vCPUs (AMD EPYC).", "single point by B3LYP-D4 in C-PCM water, in PySCF (1 atoms): 11 s on 4 vCPUs (AMD EPYC).", "def2-TZVPD single points in PySCF, in three functionals in SMD water, 3 runs (37 atoms): 535 to 639 s each on 8 vCPUs (AMD EPYC, Intel Xeon)."]}